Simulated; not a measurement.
{"formula": "Sc2AlF9", "space_group": "P-3m1", "property": "dielectric response", "method": {"name": "r²SCAN perturbation theory, at 0 K", "program": "dft", "known_error": "In our tests against measurements, in r²SCAN, electronic permittivities under 5, in transition metals' compounds, were typically 10% off (4 crystals), and static ones under 20 were 4% off (85, mostly measured at room temperature)."}, "notes": ["The indices and the reflectance, at normal incidence, hold well below the gap and above the vibrations, and the polarisability is by Clausius and Mossotti's relation. A single permittivity is a mean over directions, and the single index and the reflectance follow from the mean electronic permittivity. The principal indices are listed lowest first, and the birefringence is their spread.", "Tensors have x along a and y in the plane of a and b, and a Born tensor is that of the atom at its site's listed position, with a row for each direction of the field. An element's sites are numbered in the structure's order.", "The listed frequencies are harmonic, at Γ and transverse, with each degenerate set given once. Stability away from Γ wasn't calculated.", "The remaining notes are on the crystal's structure and ground state.", "The gap of a halide in r²SCAN is typically 25 to 35% too narrow, by our tests."], "values": {"static_permittivity": 6.36, "electronic_permittivity": 2.05, "ionic_permittivity": 4.32, "refractive_index": 1.43, "principal_refractive_indices": [1.43, 1.43, 1.431], "birefringence": 0.001, "reflectance_below_the_gap": 0.031, "electronic_polarisability_Å3_per_formula_unit": 10.8, "static_permittivity_tensor": [[6.41, 0, 0], [0, 6.41, 0], [0, 0, 6.27]], "electronic_permittivity_tensor": [[2.04, 0, 0], [0, 2.04, 0], [0, 0, 2.05]], "born_charges_e": [{"site": "Sc", "mean": 3.71, "tensor": [[3.72, 0, 0], [0, 3.72, 0], [0, 0, 3.71]]}, {"site": "Al", "mean": 3.33, "tensor": [[3.3, 0, 0], [0, 3.3, 0], [0, 0, 3.38]]}, {"site": "F1", "mean": -1.26, "tensor": [[-0.64, 0, 0], [0, -1.89, -0.98], [0, -0.81, -1.26]]}, {"site": "F2", "mean": -1.16, "tensor": [[-1.38, 0.39, -0.53], [0.39, -0.93, 0.3], [-0.58, 0.34, -1.17]]}], "infrared_active_frequencies_cm-1": [88, 178, 233, 237, 239, 242, 434, 448, 489, 541, 579, 698], "permittivity_that_each_adds": [0.15, 0.01, 0.8, 0.35, 1.46, 0.16, 0.12, 0.01, 0.4, 0.43, 0.42, 0.0], "other_optical_frequencies_cm-1": [64, 70, 75, 191, 294, 294, 338, 380, 477, 678], "highest_polar_longitudinal_frequency_cm-1": 729}, "structure": {"cell": {"a": 5.486, "c": 6.748}, "sites": [["Sc", "2d", "1/3", "2/3", 0.3188], ["Al", "1a", 0, 0, 0], ["F", "3f", 0.5, 0, 0.5], ["F", "6i", 0.1561, 0.8439, 0.1531]], "relaxed_in": "r²SCAN", "starting_structure": "a calculated one, made by putting other elements into a structure from the Materials Project or the Crystallography Open Database and relaxing it with the learned potential PET-OMat"}, "ground_state": {"method": "r²SCAN", "program": "dft", "energy_above_hull_meV_per_atom": 6, "magnetic_order": "none"}, "notes_on_the_results": {"notes": ["Of the 4.32 that the ions add to the mean permittivity, 1.46 comes from the vibration at 239 cm⁻¹ (kinetic energy 67% F and 31% Sc), 0.80 from that at 233 cm⁻¹ (58% F and 42% Sc) and 0.43 from that at 541 cm⁻¹ (79% F and 11% Al). The lowest vibration that adds 0.1 or more is at 88 cm⁻¹ (98% F), and adds 0.15. The polar vibrations' mean frequency, weighted by what each adds and taken over inverse squares, is 242 cm⁻¹.", "The lowest optical vibration's kinetic energy is 100% F, and the highest one's 76% F and 19% Al.", "The structure's symmetry forbids piezoelectricity."]}, "run_times": {"this_property": ["r²SCAN DFPT Γ-point phonons, permittivity and Born charges with their ground state (12 atoms, 72 k-points, further k-points of its own for the field's response): 14 s on 16 vCPUs (AMD EPYC)."]}}